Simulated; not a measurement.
{"formula": "Ba2ZnF6", "space_group": "Cmce", "property": "large polarons", "method": {"name": "r²SCAN, by Fröhlich's model and Feynman's solution of it, from the band masses, the Born charges and the vibrations at Γ", "program": "dft", "known_error": "In our tests on six simple semiconductors and halides, the electrons' coupling lay within 20% of the value that follows from measurements in five (listed by Devreese, arXiv:cond-mat/0004497) and was half of it in CuCl (whose measured phonon we took from memory), and holes, edges of d or f bands and compounds of Pb, Bi or Po weren't tested."}, "notes": ["Masses are in electron masses, at the polar phonons' energy from each band edge, and α is the Fröhlich coupling. The model leaves out short-range forces, which can trap a carrier whatever its α.", "Here k is in the reciprocal vectors of the cell that is given.", "The remaining notes are on the crystal's structure and ground state.", "The gap of a halide in r²SCAN is typically 25 to 35% too narrow, by our tests."], "caution": "Some of these results are doubtful; see the notes after them.", "values": {"electron_frohlich_coupling": 4.66, "electron_polaron_binding_meV": 198, "electron_polaron_mass_m_e": 2.0, "hole_frohlich_coupling": null, "hole_polaron_binding_meV": null, "hole_polaron_mass_m_e": null, "mean_longitudinal_polar_phonon_meV": 40}, "structure": {"cell": {"a": 16.207, "b": 5.787, "c": 5.787}, "sites": [["Ba", "8d", 0.3491, 0, 0], ["Zn", "4a", 0, 0, 0], ["F", "8d", 0.1192, 0, 0], ["F", "8e", 0.25, 0.2483, 0.25], ["F", "8f", 0, 0.1968, 0.6968]], "relaxed_in": "r²SCAN", "starting_structure": "a guess, made by putting other elements into another crystal's structure, and relaxing or resizing it with learned potentials"}, "ground_state": {"method": "r²SCAN", "program": "dft", "energy_above_hull_meV_per_atom": 0, "magnetic_order": "none"}, "notes_on_the_results": {"notes": ["ε∞ is 2.51 and ε₀ is 12.5, and 1/ε∞ − 1/ε₀, as a mean over directions, is 0.317. The longitudinal polar modes that screen most lie between 24 and 50 meV.", "Electrons, at Γ: the conductivity mass is 0.60, and α uses ⟨√m⟩² = 0.61. Summed over the polar modes, α is 4.66, and with a mean phonon of 40 meV the length √(ħ/2mω) is 12.6 Å. The polaron is bound by 198 meV, and its mass is 2.0.", "Holes, at Γ: the conductivity mass is 6.1, and α uses ⟨√m⟩² = 8.0. Summed over the polar modes, α is 16.90, and with a mean phonon of 39 meV the length √(ħ/2mω) is 3.5 Å. The polaron is bound by 1310 meV, and its mass is 36000. With the band's anisotropy, the coupling is taken to add to the polaron's mass as α = 23.77 would in a round band. By direction and band, the masses run from about 3.3 to 59 or more, so one mass stands for them only roughly. The polaron's binding and mass are unsure, since so strongly coupled a carrier may well trap itself and hop, which a large polaron's model doesn't describe. None of these numbers for the holes counts as a value, since in r²SCAN another valley at the zone-boundary point k = (1, 0, 0), or a flat stretch of the band, lies within 0.05 eV of their edge, and the model leaves that out."]}, "run_times": {"this_property": ["r²SCAN DFPT Γ-point phonons, permittivity and Born charges with their ground state (18 atoms, 36 k-points, further k-points of its own for the field's response): 46 s on 16 vCPUs (Intel Xeon).", "r²SCAN single point with band energies (18 atoms, 36 k-points, bands at 56 k-points): 10 s on 16 vCPUs (Intel Xeon).", "r²SCAN single point with band energies, 2 runs (18 atoms, 36 k-points, bands at 4 k-points): 14 to 17 s each on 4 vCPUs (Intel Xeon).", "Together these used 17 vCPU-minutes."]}}